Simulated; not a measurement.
{"formula": "HgCd7Te8", "space_group": "F-43m", "property": "point defect", "of": {"defect": "La on Hg's site"}, "method": {"name": "r²SCAN+rVV10 supercell at one k-point, searched from several starting structures in PBEsol, corrected for its size, and set against HSE06's band edges, with the energies of the states that are stable or nearly so from a larger supercell of 128 atoms", "program": "VASP 6.6.1, with our DFT code for the band edges and the permittivity, and pydefect 0.10.1 for the correction", "known_error": "Twenty donors' levels were 0.15 eV from measured ones on average, but the seven deeper than 0.1 eV were 0.4 off and the worst 1.4; formation energies were 0.5 eV off for Schottky and Frenkel pairs, nearly all in halides, and a like calculation of neutral oxygen vacancies was 0.8 eV off; those tests had no larger supercell."}, "notes": ["Charges from +1 to −1 were calculated, in a supercell of 64 atoms whose images lie 13.0 Å apart. There, at one mean-value k-point, away from Γ, VASP relaxed ten defect structures with PBEsol, and then, with r²SCAN+rVV10, the best at each charge that the defect held. A relaxation stops, often at its first step in the second functional, once it is predicted to gain under 4 meV more in the first or 8 meV in the second, and that gain is counted. One that runs out of steps may have up to 50 meV left. The size correction (after Kumagai and Oba) uses a static permittivity of 11.7.", "Only the nearest neighbours are listed, so longer bonds may be left out.", "The remaining notes are on the crystal's structure and ground state.", "Without spin–orbit coupling, a narrow gap in r²SCAN+rVV10 of a compound of Sb, Te, Hg or Tl can be too wide as well as too narrow.", "With spin–orbit coupling a gap in r²SCAN+rVV10 is usually too narrow, so it needn't be nearer the real one than the gap without."], "caution": "Some of these results are doubtful; see the notes after them.", "values": {"host_band_gap_eV": 1.28, "stable_charges": [1, 0], "transition_levels": [{"charges": "+1/0", "above_valence_band_eV": 1.27, "below_conduction_band_eV": 0.01, "kind": "shallow donor"}], "formation_energy_with_fermi_level_at_valence_band_top_eV": {"+1": 0.9, "0": 2.17}, "formation_energy_with_fermi_level_in_mid_gap_eV": 1.54, "growth_for_these_energies": {"favours_the_defect": "most", "chemical_potentials_from_elements_at_0_K_eV": {"La": -4.28, "Hg": 0.0}, "in_equilibrium_with": ["elemental Hg", "solid HgTe from the Materials Project", "solid LaTe₂ from the Materials Project"]}}, "structure": {"cell": {"a": 13.037}, "sites": [["Hg", "4a", 0, 0, 0], ["Cd", "4b", 0.5, 0.5, 0.5], ["Cd", "24g", 0.0003, 0.25, 0.25], ["Te", "16e", 0.375, 0.375, 0.375], ["Te", "16e", 0.8747, 0.8747, 0.8747]], "relaxed_in": "r²SCAN+rVV10", "starting_structure": "an ordered model of a disordered alloy, made by putting other elements into a structure from the Materials Project or the Crystallography Open Database and relaxing it with the learned potential PET-OMat"}, "ground_state": {"method": "r²SCAN+rVV10", "program": "our DFT code", "energy_above_hull_meV_per_atom": 2, "magnetic_order": "none"}, "notes_on_the_results": {"notes": ["Aligned by the mean electrostatic potential, HSE06's valence-band top lies 0.22 eV below r²SCAN+rVV10's, and its conduction-band bottom 0.21 eV above r²SCAN+rVV10's, whose gap is 0.85 eV with the supercell's settings. These values leave out spin–orbit coupling, which narrows the ground state's gap by 0.25 eV. Unless it is said below, a deep level stays put while those edges move, so its depth changes by that edge's shift.", "With r²SCAN+rVV10, VASP also relaxed the states that are stable or nearly so in a larger supercell, of 128 atoms whose images lie 18.4 Å apart, and corrected them likewise. That changed their energies by −0.02 eV at +1. The results include those changes, while the structures and any other state's energy are the first cell's. Counting from the valence-band top, the first cell alone gave (+1/0) shallow, under 0.01 eV from the conduction-band bottom by a hydrogen-like model.", "The level (+1/0) is shallow: no deeper state of its electron was found by a search that began in PBEsol, and a hydrogen-like model with a calculated band mass of 0.097 free-electron masses binds it by under 0.01 eV.", "At a charge of +1, it has 4 Te at 3.07 Å, where Hg had 4 Te at 2.83 Å.", "These energies put the crystal 2 meV per atom above its competing phases of other formulas, which is within the functional's error, so it is taken as level with them, which narrows the chemical potentials' range or fixes them.", "Where La has a partly filled d or f shell, its levels are less sure, since r²SCAN misplaces such a shell. At a charge of −1 the extra electrons spread widely from each of the search's usual starting structures that settled in PBEsol, whose conduction band lies too low. So four distorted starting structures were relaxed again at a k-point where that band lies 0.61 eV higher. None gave a settled structure with those electrons localised in the gap. A DX centre isn't ruled out.", "The remaining notes are on the crystal's structure and ground state.", "The ground state's band edges weren't searched for again with spin–orbit coupling, so its gap with that may be too wide."]}, "run_times": {"this_property": ["Our DFT code, r²SCAN single point, 2 runs (16 atoms): 5 s (16 k-points) and 16 s (4×4×4 k-mesh) on 4 vCPUs (AMD EPYC).", "Our DFT code, r²SCAN single point with band energies (16 atoms, 4×4×4 k-mesh, bands at 20 k-points): 15 s on 16 vCPUs (AMD EPYC).", "Our DFT code, r²SCAN single point with band energies, 2 runs (16 atoms, 4×4×4 k-mesh): 23 s (bands at 2 k-points) and 26 s (bands at 4 k-points) on 4 vCPUs (AMD EPYC).", "Our DFT code, HSE06 single point with band energies (16 atoms, 3×3×3 k-mesh, bands at 1 k-point): 93 s on 16 vCPUs (AMD EPYC).", "Our DFT code, r²SCAN DFPT Γ-point phonons, permittivity and Born charges with their ground state (16 atoms, 4×4×4 k-mesh, further k-points of its own for the field's response): 3.0 min on 16 vCPUs (AMD EPYC).", "pydefect, finite-size charge corrections, 11 runs: 2 to 3 s each on 4 vCPUs, summing to 27 s.", "Its runs, timed or not, include those on the perfect crystal, and any on an element, but not those behind its hull of competing phases."]}}